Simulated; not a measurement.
{"formula": "Rb4P2S6·6H2O", "space_group": "P2_1/c", "property": "refractive index and optical absorption", "method": {"name": "r²SCAN by independent particles, moved to HSE06's gap, without excitons, local fields, phonons or spin–orbit coupling", "program": "dft", "known_error": "In our tests on 54 crystals with direct gaps over 1.2 eV, it missed the refractive index measured below the gap by 3% on average, while Abbe numbers were about a quarter too high, and absorption near the edge was often only half the measured."}, "notes": ["Coordinates of k are in the reciprocal axes of the conventional cell.", "The remaining notes are on the crystal's structure and ground state.", "The gap in r²SCAN is typically 20 to 30% too narrow, by our tests."], "values": {"refractive_index_at_long_wavelengths": 1.8, "electronic_permittivity": 3.25, "refractive_index_at_589_nm": 1.85, "refractive_index_at_589_nm_by_polarisation": {"at 56° from a": 1.81, "at 32° from c": 1.87, "along b": 1.87}, "birefringence_at_long_wavelengths": 0.058, "birefringence_at_589_nm": 0.063, "abbe_number": 26, "onset_of_direct_absorption_at_1_per_μm_eV": 4.71, "onset_above_band_gap_eV": 0.15, "onset_of_direct_absorption_at_10_per_μm_eV": 4.95, "direct_absorption_at_589_nm_per_μm": 0, "efficiency_of_an_ideal_solar_cell_0.5_μm_thick_by_direct_absorption_percent": 0.0}, "structure": {"cell": {"a": 9.101, "b": 12.833, "c": 9.164, "beta": 114.94}, "sites": [["Rb", "4e", 0.1077, 0.1881, 0.1766], ["Rb", "4e", 0.3516, 0.6343, 0.8984], ["H", "4e", 0.2214, 0.5507, 0.4722], ["H", "4e", 0.3734, 0.6238, 0.5455], ["H", "4e", 0.3956, 0.0304, 0.1647], ["H", "4e", 0.3796, 0.1553, 0.8321], ["H", "4e", 0.4121, 0.158, 0.0141], ["H", "4e", 0.4565, 0.605, 0.2532], ["P", "4e", 0.1127, 0.5007, 0.1179], ["O", "4e", 0.2951, 0.5848, 0.5718], ["O", "4e", 0.4253, 0.1023, 0.2036], ["O", "4e", 0.4432, 0.1904, 0.9345], ["S", "4e", 0.0466, 0.0585, 0.7867], ["S", "4e", 0.1819, 0.652, 0.1584], ["S", "4e", 0.2728, 0.0914, 0.5773]], "relaxed_in": "r²SCAN", "starting_structure": "a calculated one from the Materials Project"}, "ground_state": {"method": "r²SCAN", "program": "dft", "energy_above_hull_meV_per_atom": 6, "magnetic_order": "none"}, "notes_on_the_results": {"notes": ["Every transition is moved up by 0.73 eV, which makes the least direct gap 4.58 eV, as in HSE06. The band gap in HSE06 is 4.55 eV, and without phonons nothing is absorbed between the two.", "The transition across r²SCAN's least direct gap, at a point near k = (0.2, 0, 0.31), is weak: its Kane energy 2|p|²/m is 0.02 eV, as a mean over polarisations. That is summed over the 2 transitions within about 0.03 eV of the lowest. The first transition at that point whose mean Kane energy is 1 eV or more lies 0.89 eV higher.", "Some polarisation reaches 1 per μm at 4.68 eV, and at 4.80 eV all of them do, a spread of 0.12 eV. The first polarisation lies nearly perpendicular to the ab plane and the last at 16° from a, 81° apart.", "Up to 12 eV, the mean ε₂, smoothed by 0.1 eV, has 5 peaks, of which the lowest in energy and the most prominent are 1.5 at 5.1 eV, 4.5 at 5.8 eV, 5.9 at 8.5 eV and 6.6 at 9.3 eV.", "The onsets share the error of HSE06's gap. In our tests on crystals other than halides to which it gave 4 to 6 eV, HSE06 missed 14 measured band gaps by 0.4 eV on average, nearly always too narrow, and 28 edges of absorption by as much, either way."]}, "run_times": {"this_property": ["HSE06 single point with band energies (60 atoms, 4 k-points, bands at 6 k-points): 30 s on 32 vCPUs (AMD EPYC).", "r²SCAN single point with independent-particle optics (60 atoms, 3×3×3 k-mesh, 327 bands, k·p interpolation between the k-points): 62 s on 16 vCPUs (AMD EPYC).", "r²SCAN single point with independent-particle optics (60 atoms, 3×3×3 k-mesh, 1 k-point for the optics, 109 empty bands): 29 s on 16 vCPUs (AMD EPYC).", "Together these used 40 vCPU-minutes."]}}